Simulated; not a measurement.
{"formula": "ScMg2Cu9", "space_group": "R-3m", "property": "electric field gradients and quadrupole couplings", "method": {"name": "r²SCAN", "program": "dft", "known_error": "In our tests on 74 crystals, 83 quadrupole couplings of various elements lay typically 10% from the measured ones, and within 25% four times in five, though small ones can be far off."}, "notes": ["The gradients are for atoms at rest. Vzz is the tensor's principal value of largest size. A coupling is the size of eQVzz/h, for the isotope's tabulated quadrupole moment Q (Stone, IAEA, INDC(NDS)-0833, 2021). A site's number counts its element's sites in the structure's order."], "caution": "Some of these results are doubtful; see the notes after them.", "structure": {"cell": {"a": 4.89, "c": 24.001}, "sites": [["Sc", "3a", 0, 0, 0], ["Mg", "6c", 0, 0, 0.1436], ["Cu", "3b", 0, 0, 0.5], ["Cu", "6c", 0, 0, 0.3332], ["Cu", "18h", 0.1656, 0.8344, 0.2495]], "relaxed_in": "r²SCAN", "starting_structure": "a calculated one, made by putting other elements into a structure from the Materials Project or the Crystallography Open Database and relaxing it with the learned potential PET-OMat"}, "values": {"sites": {"Sc": {"Vzz_1e21_V_per_m2": 3.14, "asymmetry": 0.0, "isotope": "45Sc", "quadrupole_coupling_size_MHz": 16.7, "highest_NQR_line_MHz": 3.58}, "Mg": {"Vzz_1e21_V_per_m2": 0.05, "asymmetry": 0.0, "isotope": "25Mg", "quadrupole_coupling_size_MHz": 0.218, "highest_NQR_line_MHz": 0.065}, "Cu1": {"Vzz_1e21_V_per_m2": -4.87, "asymmetry": 0.0, "Vzz_axis": "along c", "isotope": "63Cu", "quadrupole_coupling_size_MHz": 25.9, "highest_NQR_line_MHz": 13.0}, "Cu2": {"Vzz_1e21_V_per_m2": -3.91, "asymmetry": 0.0, "Vzz_axis": "along c", "isotope": "63Cu", "quadrupole_coupling_size_MHz": 20.8, "highest_NQR_line_MHz": 10.4}, "Cu3": {"Vzz_1e21_V_per_m2": -4.57, "asymmetry": 0.59, "Vzz_axis": "at 32° to its shortest bond (to Cu)", "isotope": "63Cu", "quadrupole_coupling_size_MHz": 24.3, "highest_NQR_line_MHz": 12.8}}}, "ground_state": {"method": "r²SCAN", "program": "dft", "energy_above_hull_meV_per_atom": 11, "magnetic_order": "none"}, "notes_on_the_results": {"notes": ["By Löwdin's projections, Cu1's d orbitals hold 9.82 electrons, and dxy + dx²−y² − (dxz + dyz)/2 − dz² is +0.02, with z along the axis of Vzz; Cu2's d orbitals hold 9.76 electrons, and dxy + dx²−y² − (dxz + dyz)/2 − dz² is 0.00, with z along the axis of Vzz; Cu3's d orbitals hold 9.80 electrons, and dxy + dx²−y² − (dxz + dyz)/2 − dz² is +0.01, with z along the axis of Vzz. These counts move charge from anions to cations, so they compare only between sites with like neighbours, and to about 0.03 electron. A positive imbalance makes Vzz more positive, but uneven p orbitals, which aren't counted, often outweigh it.", "At Sc and Mg, a coarser mesh of k-points may change the gradient by up to a quarter, or by 0.04 × 10²¹ V/m² where it is small."]}, "run_times": {"this_property": ["r²SCAN single point with electric field gradients (12 atoms, 1,323 k-points): 17 s on 16 vCPUs (AMD EPYC).", "r²SCAN single point with electric field gradients (12 atoms, 500 k-points): 28 s on 4 vCPUs (AMD EPYC).", "r²SCAN single point (12 atoms, 500 k-points): 32 s on 4 vCPUs (AMD EPYC).", "Together these used 8.5 vCPU-minutes."]}}